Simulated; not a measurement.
{"title": "Selective deposition: a molecule's loss from a full layer of MeSH [methanethiol] on bare Cu(111), by H₂ [hydrogen]", "notation": "A star marks what is bound to the surface. Where an atom or a bond is called the face's, it may be the layer's.", "scope": "Only a few sorts of loss were searched, and “the by-product” is whatever leaves the layer. The co-reactant has to react within the layer. Any that splits elsewhere on the metal and diffuses in is left out. No other isomer of what leaves was searched.", "series": [{"series": "Selective deposition: a molecule's loss from a layer of MeSH [methanethiol] on each surface, by H₂ [hydrogen]", "what_changes": "the surface"}, {"series": "Selective deposition: a molecule's loss from a layer of each inhibitor on bare Cu(111), by H₂ [hydrogen]", "what_changes": "the inhibitor"}, {"series": "Selective deposition: a molecule's loss from a layer of MeSH [methanethiol] on bare Cu(111), by each co-reactant", "what_changes": "the co-reactant"}], "method": {"slab": "The slab was cut from the bulk crystal, with 4 atomic layers. The lowest 2 are held at the bulk's places. Its pattern was then repeated in a wider cell. It carries a layer of CH₃S from MeSH, held by S–Cu bonds (MeSH → CH₃S* + ½ H₂), with 9 in the cell, or 6.1 per nm². Learned potentials proposed that packing, and it's full by our own criterion. For each sort of loss up to three molecules were tried, from the half that the potential finds better held (or the nearest pairs, for a disulfide), and the easiest is given. A weaker one may go sooner, and the last ones later. For this record DFT relaxed all but the 54 held atoms of the slab's 153 (Cu₁₀₈C₉H₂₇S₉), in a periodic cell of 13.08 by 13.08 Å at 120° (1.48 nm²) that is 25 Å high.", "dft": "Plane-wave PAW DFT, with a cutoff of 510 eV (around which the plane waves fade out), a 2×2 mesh of k-points shifted from Γ by 0.5 and 0.5 of a step, Gaussian smearing of 0.2 eV and a dipole correction. Each gas is one molecule in a box, at the same cutoff. Structures were converged on r²SCAN+rVV10's own forces, to 0.03 eV/Å unless a doubt says otherwise, by our optimiser, in which a learned potential only chooses the next point. Each energy is then a single point with a search for lower electronic states, magnetic ones included. The values in optB88-vdW, rev-vdW-DF2 and RPBE are such single points on r²SCAN+rVV10's structures, and not those methods' own minima or saddles. RPBE has no dispersion term, so can put a state that dispersion binds, as it does a large adsorbed molecule, far too high.", "search_for_poses": "The bound state is the lowest unreacted one that the searches for reactions met, so only places near the reacting sites were tried.", "search_for_reactions": "The sorts of reaction were chosen by rule, from the molecule's groups and the face's sites. Each was searched with the potential PET-MAD (PET-MAD-S 1.6, learned from r²SCAN without spin), with D3(BJ) added, from many docked starts at a few sites of each kind, by climbing from half-made bonds and by driving them. DFT followed the likeliest paths of the likeliest sorts, going by their tops and by how firmly their products are held. A product is its own path's, and a lower one may lie at another site. A saddle has a negative curvature in DFT, and was followed down on both sides. No barrier was searched for between the gas, the bound state and a path's own start. A lower path, or another reaction altogether, may exist.", "warnings": "The optimiser's points go through the program's interface for dynamics, which can warn of a trajectory's energy whenever the search jumps to an unrelated structure. A real change of electronic state at a given structure shows against its single point, and is then listed as a doubt.", "states": "All of these are r²SCAN+rVV10's, unless a key names another method. An atom's number is its place in the cell, and a bonded neighbour is any atom within about 1.3 times the sum of the covalent radii, which at a saddle can be a mere contact. Energies count from the surface before the step, with any arriving gas far away. An imaginary wavenumber is from DFT's curvature along a direction that the optimiser's model gave, so its size is a lower limit. Where a molecule has no bound empty level, its LUMO is a state of its box. The dipole is the whole cell's, and is positive where its positive end is on top. Lists of vibrations hold the other atoms still, and so can give a smaller imaginary one. Positions are those of the molecule and the atoms that hold it, with the vacuum along +z."}, "known_errors": ["This method's transition states missed our check against measurements: r²SCAN+rVV10 put 18 of 19, mostly of small molecules on silicon and metals, lower against the gas than experiments do, and was off by 0.38 eV on average (76% of their mean size, or 3.7 decades in a rate at 250 °C), and rev-vdW-DF2 by 0.30 eV (59%). A second check judged r²SCAN+rVV10's mean errors by pass marks that we fixed beforehand. Its measurements are mostly of small molecules, and its desorptions mostly of weakly bound ones, near 200 K. The 55 free-energy barriers to desorption from metals were 22% off, mostly too high, which passes, but is no better than guessing one value for all (rev-vdW-DF2 was 30% off, mostly too low, and misses). Without Au and Ag r²SCAN+rVV10's error is 32%, which would miss. The 31 on bare oxides and graphite were 18% off, which passes (rev-vdW-DF2 was 29% off, and misses). The 20 prefactors of desorption were 1.5 decades off, mostly too high, which only just passes, but is no better than guessing one value for all. The 16 free-energy barriers to a first reaction on metals were 26% off, mostly too low, which misses (rev-vdW-DF2 was 26% off, mostly too low, and misses). The 14 free-energy barriers to a layer's decomposition on metals were 51% off, mostly too high, which misses, and is no better than guessing one value for all (rev-vdW-DF2 was 50% off, and misses). The worst was four times too high, in a perfect layer that left its fragments no free site, and 3 more layers gave no value. The 10 chances that a precursor reacts at a collision were 4.2 decades off, too high in 8, which misses, and is no better than guessing one value for all (rev-vdW-DF2 was 4.0 decades off, too high in 8, and misses). About half of those references are our estimates from the dose that saturates a face, whereas the calculation is for its best site. The 12 chances that H₂ or CH₄ reacts at a collision with a metal were 1.6 decades off, too high in 12, which passes (rev-vdW-DF2 was 1.0 decades off, too high in 10, and passes). The 43 full layers' densities were 27% off, which misses. On metals the outcome was right for 42 of 43 molecules that react on heating, and 18 of 27 that leave whole, which misses. Another 5 of its slowest cases hadn't ended. No rate was checked for a precursor of Mo, Ru or Hf, on a native oxide, or for any precursor on a layer.", "Outside the rates, energies are electronic ones, extrapolated to no smearing, with no zero-point, thermal or entropy terms and no spin–orbit coupling. They hold for this slab and coverage, and the slab's size wasn't varied for this case.", "The layer is one small, perfect patch, and its neighbours' rearranging adds noise to every energy. A molecule beside a gap, a step or an earlier loss may go much sooner. One that has made further bonds to the face or to its neighbours, which this layer leaves out, may go much later.", "These are calculated steps on ideal slabs, and no forecast of whether or where a film grows, even where the methods agree. A rule that we built on such steps called 22 of 50 published cases of selective deposition rightly (44%), where always saying “no selectivity” gets 25."], "binding": {"value": {"quantity": "adsorption energy, which is negative where it binds. With its sign turned it's the barrier to desorption, if none lies in the way of adsorption", "eV": {"r²SCAN+rVV10": -0.05, "optB88-vdW": -0.07, "rev-vdW-DF2": -0.05, "RPBE": 0.04}, "agreement": "The slab's 3 methods with dispersion agree on the sign, and span 0.02 eV, about a value near zero. RPBE, without dispersion, has the opposite sign to r²SCAN+rVV10."}, "held_by": "no bond or hydrogen bond, going by distances", "shortest_distances_Å": {"its H to the face's H": 2.48}, "states": {"the surface alone": {"bonded_neighbours_Å": {"H132": "C129 1.09", "H148": "C144 1.09"}, "bader_charges_e": {"H132": 0.02, "H148": 0.04}, "work_function_eV": 3.33, "dipole_e_Å": 1.32}, "the free molecule": {"bonded_neighbours_Å": {"H154": "H155 0.74"}, "bader_charges_e": {"H154": 0.0}, "homo_lumo_gap_eV": {"r²SCAN+rVV10": 10.91}}, "the bound molecule": {"bonded_neighbours_Å": {"H132": "C129 1.09", "H148": "C144 1.09", "H154": "H155 0.74"}, "bader_charges_e": {"H132": 0.02, "H148": 0.04, "H154": 0.01, "sum over the atoms from the gas": 0.0}, "work_function_eV": 3.34, "dipole_e_Å": 1.31}}, "vibrations": {"method": "r²SCAN+rVV10, harmonic, with imaginary wavenumbers written as negative", "moving_atoms": "H2", "zero_point_energy_less_the_reactants_eV": 0.05, "wavenumbers_per_cm": [4387, 246, 204, 156, 120, 113]}, "positions_Å": "C129 5.34 6.27 15.19; H132 5.77 6.32 16.18; C144 10.06 6.24 15.12; H148 9.46 5.35 14.93; H154 7.92 5.20 16.87; H155 7.80 5.06 17.59"}, "reactions": [{"sort": "the group's replacement by the co-reactant", "equation": "CH₃S* + H₂ → MeSH + H*", "reacting_bonds": {"where_the_path's_search_began": "at a Cu atom bonded to nine Cu, for the second molecule that was tried", "bonds_to_form": ["H155–S130"], "bonds_to_break": ["H154–H155"], "pairs_that_the_search_drew_together": ["H154–Cu99"], "bonds_free_to_break_or_stay": ["S130–Cu89", "S130–Cu107", "S130–Cu108"]}, "outcome": "One saddle was found on the path. The product has a lower form, which a learned potential found and DFT relaxed, and the way to it wasn't calculated.", "doubts": ["Some of these results are doubtful; see the notes after them."], "values": [{"quantity": "barrier, from the bound molecule to the highest saddle", "eV": {"r²SCAN+rVV10": 1.0, "optB88-vdW": 1.08, "rev-vdW-DF2": 1.02, "RPBE": 1.2}, "agreement": "The slab's 3 methods with dispersion span 0.08 eV, or 8% of r²SCAN+rVV10's value."}, {"quantity": "energy of the highest saddle, from the reactants apart", "eV": {"r²SCAN+rVV10": 0.95, "optB88-vdW": 1.01, "rev-vdW-DF2": 0.97, "RPBE": 1.25}, "agreement": "The slab's 3 methods with dispersion agree on the sign, and span 0.06 eV, or 6% of r²SCAN+rVV10's value. RPBE, without dispersion, has the same sign as r²SCAN+rVV10."}, {"quantity": "reaction energy with all the products on the surface, from the reactants apart", "eV": {"r²SCAN+rVV10": 0.49, "optB88-vdW": 0.5, "rev-vdW-DF2": 0.49, "RPBE": 0.65}, "agreement": "The slab's 3 methods with dispersion agree on the sign, and span 0.01 eV, or 2% of r²SCAN+rVV10's value. RPBE, without dispersion, has the same sign as r²SCAN+rVV10."}, {"quantity": "reaction energy with the by-product in the gas, from the reactants apart", "eV": {"r²SCAN+rVV10": 1.16, "optB88-vdW": 1.12, "rev-vdW-DF2": 1.05, "RPBE": 0.2}, "agreement": "The slab's 3 methods with dispersion agree on the sign, and span 0.11 eV, or 9% of r²SCAN+rVV10's value. RPBE, without dispersion, has the same sign as r²SCAN+rVV10."}, {"quantity": "the same, with the product in its settled form", "eV": {"r²SCAN+rVV10": 0.91, "optB88-vdW": 0.91, "rev-vdW-DF2": 0.82, "RPBE": -0.03}, "agreement": "The slab's 3 methods with dispersion agree on the sign, and span 0.09 eV, or 10% of r²SCAN+rVV10's value."}, {"quantity": "desorption energy of the by-product, which includes the surface's relaxation afterwards, with no barrier searched for", "eV": {"r²SCAN+rVV10": 0.67, "optB88-vdW": 0.63, "rev-vdW-DF2": 0.55, "RPBE": -0.45}, "agreement": "The slab's 3 methods with dispersion agree on the sign, and span 0.12 eV, or 18% of r²SCAN+rVV10's value. RPBE, without dispersion, has the opposite sign to r²SCAN+rVV10."}], "states": [{"state": "the path's start", "is": "a minimum", "energy_eV": 0.47, "lengths_Å": {"H155–S130": 2.97, "H154–H155": 0.78, "H154–Cu99": 3.41, "S130–Cu89": 2.3, "S130–Cu107": 2.26, "S130–Cu108": 3.22}, "other_bonds_since_the_reactants": "Cu88–S130, Cu108–H154 and Cu108–H155 formed"}, {"state": "the saddle", "is": "a saddle", "energy_eV": 0.95, "lengths_Å": {"H155–S130": 1.66, "H154–H155": 1.07, "H154–Cu99": 2.13, "S130–Cu89": 2.9, "S130–Cu107": 2.31, "S130–Cu108": 3.06}, "angles_deg": {"H154–H155–S130": 171, "Cu89–S130–H155": 66, "Cu107–S130–H155": 88, "Cu108–S130–H155": 34}, "imaginary_wavenumber_per_cm": 950, "bonded_neighbours_Å": {"Cu89": "9 Cu at 2.42 to 2.55", "Cu99": "9 Cu at 2.48 to 2.53, S145 2.71", "Cu107": "S130 2.31, 9 Cu at 2.46 to 2.59", "Cu108": "H154 1.64, 9 Cu at 2.46 to 2.55", "S130": "H155 1.66, C129 1.83, Cu107 2.31", "H154": "Cu108 1.64", "H155": "S130 1.66"}, "bader_charges_e": {"Cu89": 0.02, "Cu99": 0.13, "Cu107": 0.12, "Cu108": 0.1, "S130": -0.32, "H154": -0.25, "H155": 0.15}, "work_function_eV": 3.33, "dipole_e_Å": 1.32}, {"state": "the path's end", "is": "a minimum", "energy_eV": 0.49, "lengths_Å": {"H155–S130": 1.35, "H154–H155": 2.57, "H154–Cu99": 1.71, "S130–Cu89": 3.19, "S130–Cu107": 2.42, "S130–Cu108": 3.4}, "bonded_neighbours_Å": {"Cu89": "9 Cu at 2.45 to 2.52", "Cu99": "H154 1.71, 9 Cu at 2.48 to 2.53", "Cu107": "S130 2.42, 9 Cu at 2.47 to 2.59", "Cu108": "H154 1.66, 9 Cu at 2.47 to 2.53", "S130": "H155 1.35, C129 1.82, Cu107 2.42", "H154": "Cu108 1.66, Cu99 1.71, Cu95 1.76", "H155": "S130 1.35"}, "bader_charges_e": {"Cu89": -0.01, "Cu99": 0.14, "Cu107": 0.11, "Cu108": 0.08, "S130": 0.01, "H154": -0.3, "H155": -0.01}, "work_function_eV": 3.19, "dipole_e_Å": 1.43, "other_bonds_since_the_reactants": "Cu95–H154 and Cu108–H154 formed"}, {"state": "the surface after the step", "is": "a minimum", "lengths_Å": {"H154–Cu99": 1.71}, "bonded_neighbours_Å": {"Cu89": "9 Cu at 2.44 to 2.52", "Cu99": "H154 1.71, 9 Cu at 2.48 to 2.52", "Cu107": "9 Cu at 2.43 to 2.53", "Cu108": "H154 1.65, 9 Cu at 2.45 to 2.55", "H154": "Cu108 1.65, Cu99 1.71, Cu95 1.76"}, "bader_charges_e": {"Cu89": -0.01, "Cu99": 0.15, "Cu107": -0.02, "Cu108": 0.07, "H154": -0.28}, "work_function_eV": 3.43, "dipole_e_Å": 1.24, "other_bonds_since_the_reactants": "Cu95–H154 and Cu108–H154 formed"}, {"state": "the leaving gas", "is": "a molecule of CH₄S", "lengths_Å": {"H155–S130": 1.34}, "bonded_neighbours_Å": {"S130": "H155 1.34, C129 1.81", "H155": "S130 1.34"}, "bader_charges_e": {"S130": 0.02, "H155": -0.06}, "homo_lumo_gap_eV": {"r²SCAN+rVV10": 5.39}}, {"state": "the settled product", "bonded_neighbours_Å": {"Cu89": "H154 1.73, 9 Cu at 2.44 to 2.54", "Cu99": "9 Cu at 2.48 to 2.52, S145 2.64", "Cu107": "H154 1.73, 9 Cu at 2.45 to 2.53", "Cu108": "H154 1.74, 9 Cu at 2.44 to 2.55", "H154": "Cu89 1.73, Cu107 1.73, Cu108 1.74"}, "bader_charges_e": {"Cu89": 0.09, "Cu99": 0.09, "Cu107": 0.08, "Cu108": 0.08, "H154": -0.3}, "work_function_eV": 3.44, "dipole_e_Å": 1.23}], "vibrations_at_its_top": {"method": "r²SCAN+rVV10, harmonic, with imaginary wavenumbers written as negative", "moving_atoms": "CH5S", "zero_point_energy_less_the_reactants_eV": 0.02, "wavenumbers_per_cm": [3134, 3125, 3028, 1506, 1455, 1443, 1313, 1087, 975, 945, 924, 755, 675, 359, 194, 189, 145, 127, 104, 82, -958]}, "positions_Å": {"the saddle": "Cu89 7.28 4.99 12.03; Cu99 9.43 6.31 12.15; Cu107 5.13 6.27 12.26; Cu108 7.28 7.54 12.12; C129 5.27 7.17 15.62; S130 5.96 6.00 14.40; H131 4.26 7.45 15.31; H132 5.25 6.67 16.59; H133 5.88 8.06 15.66; H154 8.15 7.35 13.50; H155 7.29 6.88 13.93", "the surface after the step": "Cu89 7.25 5.05 12.09; Cu95 9.38 8.78 12.29; Cu99 9.41 6.30 12.14; Cu107 5.12 6.28 12.08; Cu108 7.24 7.52 12.12; H154 8.57 7.44 13.09"}, "notes_on_the_results": {"doubts": ["The path's start lies 0.52 eV above the adsorbed complex. No path up to it was converged, so a higher saddle may lie there."]}}], "rates": {"about": "Rates are by transition-state theory, from each named method's energies on r²SCAN+rVV10's structures, with a value for each temperature. The spread is the range of the methods' logarithms. rev-vdW-DF2 and optB88-vdW are close kin, so their agreement shows little. Gases are ideal, with their translation, rigid rotation, symmetry number and spin. Calculated vibrations are r²SCAN+rVV10's harmonic ones, of the whole molecule and of the surface's light atoms that it engages. A small imaginary one counts as real, and any under 50 cm⁻¹ is raised to that. Every site is taken to cover 0.2 nm², to match the calculated one, to ignore its neighbours and to trap each molecule that strikes it while it's empty. Desorption follows from that by detailed balance. “At once” marks a constant over kT/h, about 10¹³ s⁻¹, where this theory fails and no spread is given. A reaction's rate is how fast an unreacted site is converted for good, if that were its only reaction. A layer's group that leaves as a molecule counts as lost only once it's in the gas. The rate includes the wait for a molecule, so it can't exceed the collisions, and methods that all reach that limit may still differ on the barrier. Tunnelling, other conformers and a weakly bound molecule's free gliding are left out, so the spread isn't the whole error. These are single steps on an ideal face, and not rates of growth.", "celsius": [150, 250, 350, 450], "gas_pressure_Pa": 10, "log10_collisions_with_a_site_per_second": [5.3, 5.2, 5.2, 5.1], "the_whole_molecule": {"vibrations": "calculated", "entropy_of_adsorption_J_per_mol_K_at_250_C_and_1_bar": -71, "desorption": {"log10_rate_constant_per_second": {"r²SCAN+rVV10": ["at once", "at once", 13.0, 12.9], "rev-vdW-DF2": ["at once", "at once", 13.0, 12.9], "optB88-vdW": [12.9, 12.9, 12.9, 12.8], "spread": [null, null, 0.1, 0.1]}}, "log10_share_of_sites_taken_if_it_did_not_react": {"r²SCAN+rVV10": [-7.9, -7.9, -7.9, -7.8], "rev-vdW-DF2": [-7.9, -7.9, -7.8, -7.8], "optB88-vdW": [-7.7, -7.7, -7.7, -7.7], "spread": [0.2, 0.2, 0.2, 0.1]}}, "reactions": [{"equation": "CH₃S* + H₂ → MeSH + H*", "vibrations": "calculated", "over_its_transition_state_from_the_bound_molecule": {"log10_prefactor_per_second_at_250_C": 10.4, "arrhenius_activation_energy_eV_at_250_C": {"r²SCAN+rVV10": 0.9, "rev-vdW-DF2": 0.91, "optB88-vdW": 0.98}, "log10_rate_constant_per_second": {"r²SCAN+rVV10": [-0.3, 1.8, 3.2, 4.2], "rev-vdW-DF2": [-0.5, 1.6, 3.0, 4.0], "optB88-vdW": [-1.3, 1.0, 2.5, 3.6], "spread": [1.0, 0.8, 0.7, 0.6]}}, "log10_reverse_rate_constant_per_second": {"r²SCAN+rVV10": [8.6, 9.5, 10.0, 10.4], "rev-vdW-DF2": [8.5, 9.3, 9.9, 10.3], "optB88-vdW": [7.9, 8.9, 9.5, 10.0], "spread": [0.7, 0.6, 0.5, 0.4]}, "desorption_of_its_by_product": {"log10_prefactor_per_second_at_250_C": 16.4, "arrhenius_activation_energy_eV_at_250_C": {"r²SCAN+rVV10": 0.56, "rev-vdW-DF2": 0.45, "optB88-vdW": 0.52}, "log10_rate_constant_per_second": {"r²SCAN+rVV10": [9.6, 10.9, 11.8, 12.4], "rev-vdW-DF2": [11.0, 12.0, 12.7, "at once"], "optB88-vdW": [10.1, 11.3, 12.1, 12.7], "spread": [1.4, 1.1, 0.9, null]}}, "log10_chance_that_a_colliding_molecule_reacts_before_it_leaves": {"r²SCAN+rVV10": [-13.5, -11.3, -9.9, -8.8], "rev-vdW-DF2": [-13.6, -11.5, -10.0, -8.9], "optB88-vdW": [-14.2, -11.9, -10.4, -9.2], "spread": [0.7, 0.6, 0.5, 0.4]}, "log10_rate_per_site_per_second": {"r²SCAN+rVV10": [-8.2, -6.1, -4.7, -3.7], "rev-vdW-DF2": [-8.4, -6.3, -4.8, -3.8], "optB88-vdW": [-8.9, -6.7, -5.2, -4.1], "spread": [0.7, 0.6, 0.5, 0.4]}}]}, "run_times": ["r²SCAN+rVV10 relaxation, with the learned potential PET-MAD choosing the steps, 6 runs (149 to 155 atoms): 127 to 737 s each on 16 vCPUs (AMD EPYC, Intel Xeon).", "r²SCAN+rVV10 single point, with a search for lower electronic states, 9 runs (149 to 155 atoms): 759 to 1,642 s each on 16 vCPUs (AMD EPYC, Intel Xeon).", "r²SCAN+rVV10 relaxation of a molecule in the DFT code, with the learned potential PET-MAD choosing the steps, 2 runs (2 to 6 atoms): 15 s each on 8 vCPUs (AMD EPYC).", "r²SCAN+rVV10 single point of a molecule in the DFT code, with a search for lower electronic states, 2 runs (2 to 6 atoms): 15 to 80 s each on 8 vCPUs (AMD EPYC, Intel Xeon).", "search for the step's paths with the learned potential PET-MAD and D3(BJ) (155 atoms): 1,437 s on 32 vCPUs (AMD EPYC).", "r²SCAN+rVV10 search for saddles and their ends in the DFT code, with the learned potential PET-MAD choosing the steps (155 atoms): 3,359 s on 16 vCPUs (AMD EPYC).", "anneals by molecular dynamics, and relaxations with a learned potential, and not DFT (149 atoms): 91 s on one shared H100.", "rev-vdW-DF2 single point, with a search for lower electronic states, 2 runs (149 to 153 atoms): 559 to 615 s each on 16 vCPUs (Intel Xeon).", "optB88-vdW single point, with a search for lower electronic states, 2 runs (149 to 153 atoms): 462 to 490 s each on 16 vCPUs (AMD EPYC).", "RPBE single point, with a search for lower electronic states, 2 runs (149 to 153 atoms): 438 to 498 s each on 16 vCPUs (AMD EPYC).", "rev-vdW-DF2 single point of a molecule in the DFT code, with a search for lower electronic states, 2 runs (2 to 6 atoms): 9 to 13 s each on 8 vCPUs (AMD EPYC).", "optB88-vdW single point of a molecule in the DFT code, with a search for lower electronic states, 2 runs (2 to 6 atoms): 10 to 13 s each on 8 vCPUs (AMD EPYC).", "RPBE single point of a molecule in the DFT code, with a search for lower electronic states, 2 runs (2 to 6 atoms): 5 to 8 s each on 8 vCPUs (AMD EPYC).", "rev-vdW-DF2 single points on 4 structures in the DFT code, with a search for lower electronic states (155 atoms): 2,720 s on 16 vCPUs (AMD EPYC).", "optB88-vdW single points on 4 structures in the DFT code, with a search for lower electronic states (155 atoms): 2,962 s on 16 vCPUs (Intel Xeon).", "RPBE single points on 4 structures in the DFT code, with a search for lower electronic states (155 atoms): 2,691 s on 16 vCPUs (AMD EPYC).", "r²SCAN+rVV10 force constants by finite differences in the DFT code, 5 runs (149 to 155 atoms): 399 to 2,760 s each on 16 vCPUs (Intel Xeon).", "r²SCAN+rVV10 force constants by finite differences in the DFT code, 2 runs (2 to 6 atoms): 29 to 87 s each on 8 vCPUs (AMD EPYC)."]}